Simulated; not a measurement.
{"formula": "Ni2VSe4", "space_group": "C2/m", "property": "relaxed structure and formation energy", "method": {"name": "r²SCAN", "program": "dft", "known_error": "On magnetic metals in our tests, it missed measured formation enthalpies by 0.08 eV per atom and volumes by 2% on average. Its competing phases and elements may have used any of our builds. Put on one zero, their energies agreed within 0.13 meV per atom in nine of ten, but about one magnetic run in fifty ended in another state."}, "notes": ["A learned potential took the relaxation's first steps, and DFT finished it. No distortion of lower symmetry was looked for, except any that an order of spins or orbitals brings, so the crystal may be unstable against one.", "The hull is built from a list of measured and predicted phases of these elements, in the same method. Most of those were relaxed by a learned potential and then loosely by DFT, which in a few left the potential's cell as it was.", "In our tests the cohesive energies of 22 transition metals missed by 0.4 eV per atom on average, and a compound carries its elements' errors in proportion.", "The states at the Fermi level are averaged over about 0.1 eV.", "A label such as Se1 counts that element's sites, in the structure's order.", "The formation energy is relative to ferromagnetic fcc Ni, bcc V and trigonal Se.", "Our list of phases has no other structure of this formula, so none was compared.", "Without a U, r²SCAN can turn an insulating sulfide or selenide with moments into a metal, as r²SCAN did GaV₄S₈ in our tests, though most such metals had no gap in HSE06 either.", "r²SCAN can give a metal moments that are too large, or that the real one lacks, and can choose the wrong order."], "values": {"formation_energy_eV_per_atom": -0.553, "energy_above_hull_meV_per_atom": 41, "cohesive_energy_eV_per_atom": 3.99, "band_gap_eV": 0.0, "states_at_fermi_level_per_eV_per_atom": 0.35, "unenhanced_sommerfeld_coefficient_mJ_per_K2_per_mol_of_atoms": 0.82, "density_g_per_cm3": 6.39, "volume_Å3_per_atom": 17.96, "magnetic_order": "antiferromagnetic", "kind_of_order_is_decided_in_this_method": true, "net_moment_μB_per_formula_unit": 0.0, "dimensions_of_bonding": 3, "is_polar": false, "nearest_neighbours_Å": {"Ni–Se": 2.4, "V–Se": 2.53}, "neighbours": {"Ni": "6 Se (2 at 2.40, 1 at 2.43 and 3 at 2.56 Å) and 1 V at 2.89 Å [NiSe₆ octahedron, angles 80 to 95°]", "V": "6 Se at 2.53 Å and 2 Ni at 2.89 Å [VSe₆ octahedron]", "Se1": "3 Ni (2 at 2.40 and 1 at 2.43 Å) and 1 V at 2.53 Å", "Se2": "2 V at 2.53 Å and 3 Ni at 2.56 Å"}, "shortest_distances_of_other_pairs_Å": {"Ni–Ni": 3.37, "V–V": 3.53}, "lowest_mixture_of_other_formulas": [{"formula": "Ni3Se4", "space_group": "Fd-3m", "share_of_atoms": 0.667, "formation_energy_eV_per_atom": -0.368, "structure_is_from": "the Materials Project"}, {"formula": "V3Se4", "space_group": "C2/m", "share_of_atoms": 0.333, "formation_energy_eV_per_atom": -1.047, "structure_is_from": "the Materials Project"}], "energy_above_that_mixture_meV_per_atom": 41}, "structure": {"cell": {"a": 12.76, "b": 3.533, "c": 6.365, "beta": 118.8}, "sites": [["Ni", "4i", 0.2582, 0, 0.2825], ["V", "2a", 0, 0, 0], ["Se", "4i", 0.124, 0, 0.4532], ["Se", "4i", 0.3661, 0, 0.0316]], "relaxed_in": "r²SCAN", "before_relaxation": {"source": "a calculated one from the Alexandria database", "space_group": "C2/m", "cell": {"a": 12.487, "b": 3.529, "c": 6.301, "beta": 118.85}, "sites": [["Ni", "4i", 0.2591, 0, 0.2851], ["V", "2a", 0, 0, 0], ["Se", "4i", 0.1215, 0, 0.4497], ["Se", "4i", 0.3665, 0, 0.0349]]}}, "notes_on_the_results": {"notes": ["Through its 6 Se, Ni shares a face with 1 V, edges with 6 Ni, and corners with 6 V. Through its 6 Se, V shares faces with 2 Ni, edges with 2 V, and corners with 12 Ni."]}, "run_times": {"relaxation_and_ground_state": ["The learned potential PET-OMat, first guess at the structure, which DFT may not use (7 atoms): 8 s on 4 vCPUs (Intel Xeon).", "r²SCAN single point (7 atoms, 96 k-points, spin-polarised): 3.7 min on 4 vCPUs (AMD EPYC).", "r²SCAN relaxation, 3 runs (spin-polarised): from 24 s (7 atoms, 324 k-points, 7 steps) to 45 s (14 atoms, 225 k-points, 7 steps) on 16 vCPUs (AMD EPYC), summing to 1.7 min.", "r²SCAN single point (7 atoms, 384 k-points, light settings): 14 s on 4 vCPUs (AMD EPYC).", "r²SCAN single point, 19 runs (spin-polarised): from 10 s (7 atoms, 384 k-points, light settings) to 26 s (14 atoms, 200 k-points, light settings) on 16 vCPUs (AMD EPYC), summing to 5.0 min.", "r²SCAN single point with band energies (14 atoms, 384 k-points, bands at 262 k-points, spin-polarised): 64 s on 16 vCPUs (AMD EPYC).", "Together these used 2.3 vCPU-hours."]}}